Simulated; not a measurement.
{"formula": "Ca2V2O7", "space_group": "C2/m", "property": "point defect", "of": {"defect": "V vacancy"}, "method": {"name": "r²SCAN supercell at one k-point, searched from several starting structures in PBEsol, corrected for its size, and set against HSE06's band edges", "program": "VASP 6.6.1, with our DFT code for the band edges and the permittivity, and pydefect 0.10.1 for the correction"}, "notes": ["Charges from +3 to −5 were calculated, in a supercell of 66 atoms whose images lie 9.9 Å apart. There, at one mean-value k-point, away from Γ, VASP relaxed 65 defect structures with PBEsol, and then, with r²SCAN, the best at each charge that the defect held. A relaxation stops, often at its first step in the second functional, once it is predicted to gain under 4 meV more in the first or 8 meV in the second, and that gain is counted. One that runs out of steps may have up to 50 meV left. The size correction (after Kumagai and Oba) uses a static permittivity of 8.1 to 10.2 by axis.", "Each charge's spin was chosen at a k-point that splits degenerate levels, and in PBEsol unless another came close there, so a higher one may be the true one. Only the nearest neighbours are listed, so longer bonds may be left out.", "The remaining notes are on the crystal's structure and ground state.", "In our tests on thirteen oxides of pentavalent V, the gap in r²SCAN was from 13% narrower than the measured one to 30% wider, and more often wider."], "caution": "Some of these results are doubtful; see the notes after them.", "values": {"stable_charges": null, "transition_levels": null, "formation_energy_with_fermi_level_at_valence_band_top_eV": null, "formation_energy_with_fermi_level_in_mid_gap_eV": null}, "structure": {"cell": {"a": 7.221, "b": 9.262, "c": 4.951, "beta": 102.31}, "sites": [["Ca", "4g", 0, 0.3054, 0], ["V", "4i", 0.225, 0, 0.4105], ["O", "2c", 0, 0, 0.5], ["O", "4i", 0.3864, 0, 0.7123], ["O", "8j", 0.2408, 0.1503, 0.2227]], "relaxed_in": "r²SCAN", "starting_structure": "a calculated one from the Alexandria database"}, "ground_state": {"method": "r²SCAN", "program": "our DFT code", "energy_above_hull_meV_per_atom": 0, "magnetic_order": "none"}, "notes_on_the_results": {"notes": ["The band edges are HSE06's, by our DFT code, 4.8 eV apart. Aligned by the mean electrostatic potential, HSE06's valence-band top lies 0.68 eV below r²SCAN's, and its conduction-band bottom 0.53 eV above r²SCAN's, whose gap is 3.57 eV with the supercell's settings. Unless it is said below, a deep level stays put while those edges move, so its depth changes by that edge's shift.", "The defect's levels aren't settled, since at a charge of −5 the whole cell rearranged. Started from the same rearrangement, the perfect supercell gains nothing that matters in PBEsol, so the rearrangement is the defect's own, and reaches too far for this cell.", "The study goes on without counting those runs of the defect, so none of the numbers below is settled. That leaves no calculated state at a charge of −5, though one there may be stable. It may lie far lower, so any formation energy below may be far too high, and any charge beyond those that were calculated is a guess. As the Fermi level rises through the gap, the defect's charge goes from +3 to +2, then 0, then −1, then −2, then −3. (+3/+2) lies 0.33 eV above the valence-band top and 4.45 eV below the conduction-band bottom. (+2/0) lies 2.07 eV above the valence-band top and 2.71 eV below the conduction-band bottom. It takes more than one electron at once (negative U), and there the charge +1 lies 0.62 eV higher. (0/−1) lies 2.62 eV above the valence-band top and 2.16 eV below the conduction-band bottom. (−1/−2) lies 2.64 eV above the valence-band top and 2.14 eV below the conduction-band bottom. (−2/−3) lies 4.21 eV above the valence-band top and 0.57 eV below the conduction-band bottom.", "At a charge of −3, one O atom nearby moves 1.8 Å away from the site, and then has 1 O at 1.53 Å, while one other O atom moves 1.5 Å away from the site. At a charge of −2, with one unpaired electron and 97% of the atoms' spin on two O, one O atom nearby moves 1.2 Å away from the site, and then has 1 V at 1.69 Å, while 2 other O atoms move 0.8 to 0.9 Å, and two O have formed a bond of 1.36 Å. At a charge of −1, with two unpaired electrons and 89% of the atoms' spin on two O, one O atom nearby moves 1.4 Å towards the site, and then has 1 O at 1.24 Å, while one other O atom moves 0.7 Å. At a charge of 0, with one unpaired electron and 96% of the atoms' spin on three O, one O atom nearby moves 2.1 Å, into the empty site, and then has 2 O at 1.36 Å. At a charge of +2, with one unpaired electron and 94% of the atoms' spin on two O, one O atom nearby moves 2.0 Å, into the empty site, and then has 1 O at 1.25 Å, while one other O atom moves 1.0 Å, and 4 atoms have between them formed 2 O–O bonds of 1.25 to 1.29 Å.", "Formation energy, not settled: 5.06 eV with the Fermi level in mid-gap (0.59 eV at the valence-band top and 0.19 eV at the conduction-band bottom), under the conditions of growth that favour the defect most, with a chemical potential, counted from the element at 0 K, of −7.02 eV for V, in equilibrium with O₂ gas at 1000 K and 1 bar and solid Ca₁₀V₆O₂₅ from the Materials Project. Under the conditions that favour it least, it costs 4.70 eV more.", "At a charge of −1 the defect can capture a hole from the valence-band top, which frees 2.62 eV. Its luminescence isn't settled, since with the atoms held the charge of 0 didn't stay on the defect, so these numbers are only for information. The atoms then rearrange, by 14.6 amu^½ Å in mass-weighted distance, and give 1.73 eV to phonons, so the emission peaks at 0.88 eV. Of that relaxation, 0.22 eV is the correction for the cell's size, mostly for the ions' polarisation beyond it. The motion and its forces are only those within the cell. An atom moves by 1.5 Å or more, so that distance is too long if a like site lies nearer. By the forces that set off that motion, the phonons' mean energy is 23 meV, and so the Huang–Rhys factor is 74. That makes the band 0.47 eV wide at half its height in the cold, and 0.73 eV at 300 K. The two states' parabolas cross 0.11 eV up, which is the classical barrier to capture without light. Any error in HSE06's gap passes into these energies.", "At a charge of −1 and −5 at least one starting structure didn't settle, or rearranged the whole cell, and is left out. At a charge of −3 or above, the vacancy's holes can bond the anions around it in many ways. So further starting structures brought those anions together, or moved one towards the empty site. The most promising new structures, if any, were also relaxed in r²SCAN, and count where it finds them clearly lower. A still lower one isn't ruled out.", "These further numbers aren't settled. A state at a charge of −5 isn't counted, since the whole cell rearranged. If it is counted, then by r²SCAN's own states, at +3, +2, +1, 0, −1, −2, −3 and −5, (−2/−5) lies 0.87 eV below the conduction-band bottom."], "on_the_method": {"known_error": "This sort of defect wasn't checked systematically, but donors' levels deeper than 0.1 eV were 0.4 eV from measured ones on average, and anion vacancies' 0.6 eV; formation energies were 0.5 eV off for Schottky and Frenkel pairs, nearly all in halides, and a like calculation of neutral oxygen vacancies was 0.8 eV off."}}, "run_times": {"this_property": ["Our DFT code, r²SCAN single point (11 atoms, 60 k-points): 8 s on 4 vCPUs (AMD EPYC).", "Our DFT code, HSE06 single point with band energies (11 atoms, 36 k-points, bands at 4 k-points): 43 s on 16 vCPUs (AMD EPYC).", "Our DFT code, r²SCAN single point with band energies (11 atoms, 135 k-points, bands at 4 k-points): 10 s on 4 vCPUs (AMD EPYC).", "Our DFT code, r²SCAN DFPT Γ-point phonons, permittivity and Born charges with their ground state (11 atoms, 60 k-points, further k-points of its own for the field's response): 19 s on 16 vCPUs (AMD EPYC).", "pydefect, finite-size charge corrections, 71 runs: 2 to 5 s each on 4 vCPUs, summing to 3.0 min.", "Its runs, timed or not, include those on the perfect crystal, and any on an element, but not those behind its hull of competing phases."]}}